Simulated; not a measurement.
{"layers_of": "chd", "formula": "C6H8", "series": "Only the coverage changes.", "abbreviations": {"chd": "1,3-cyclohexadiene, C6H8"}, "face": "Ir(211)", "about": "Part of a network of reactions for the thermal atomic layer deposition of Ir on itself. The slab was cut from the crystal at rev-vdW-DF2's lattice (a = 3.859 Å), and is 8.5 Å thick, with its lowest 50% of atoms held. It has (111) terraces three atoms wide, between (100) steps. In rev-vdW-DF2's tests of this slab with Cl, CO and an adatom, a finer k-mesh than the energies' moved an energy of adsorption by up to 0.008 eV (0.4%), a wider cell (where the site was the same) by 0.009 eV (0.5%), and more held layers by 0.02 eV (1.2%), where the percentages are of those energies' mean size.", "method": "Plane-wave PAW DFT in our DFT code. rev-vdW-DF2 made the structures and vibrations, from starts that learned potentials proposed, and r²SCAN+rVV10, optB88-vdW and RPBE are single points on those structures. optB88-vdW is close kin to rev-vdW-DF2, so their agreement shows little. RPBE has no dispersion, so it binds large fragments too weakly, to the slab and to each other. A star marks what is adsorbed. Energies are electronic, with no zero-point energy unless they say so. PET-MAD ran with D3 dispersion. The slab is Ir72, with its lowest 36 atoms held, in a cell of 1.09 nm² by 27.5 Å, with a dipole correction. Its k-mesh is 2×2 shifted for structures and 3×3 shifted for energies, which are extrapolated from a Gaussian smearing of 0.2 eV. Each energy had a search for lower electronic states. rev-vdW-DF2's also tested for a magnet, and the other methods have spin only where it found one. Each layer is the lowest that was found with every copy whole and touching the slab, and with no atom of the slab over about 1.8 Å from its site. It has to repeat with the cell, so an order that doesn't fit is missed. Copies may not come within bonding distance, of about 1.25 single bonds, except by metal, Si or B atoms, or as bare P. Nothing here tests a layer against breaking up, or against a compound of the film. The cell holds only a few copies, and some counts can't pack evenly in it. So where the binding jumps, and by how much, depends on the cell as well as on the ligand. ", "known_errors": ["Against 9 binding energies of H, O and small molecules on Ru, Rh and Ir, derived from measurements, the mean absolute error was 0.33 eV (29% of the mean size) in rev-vdW-DF2, 0.49 (43%) in r²SCAN+rVV10, 0.33 (29%) in optB88-vdW and 0.29 (25%) in RPBE. In rev-vdW-DF2, all of them were too strong. RPBE's error is mostly that of NH₃ and two alkanes, which it binds too weakly or not at all. In rev-vdW-DF2, 7 differences between them of over 0.2 eV (0.61 on average) were 25% off, and 100% had the right sign. So rev-vdW-DF2 missed our pass mark (0.2 eV and 25%, with differences under 50% off and 85% right in sign). Trends between faces are barely tested. No measured case had a halogen, a precursor or a large ligand, or was on Mo or a compound.", "Against the 7 densest layers seen in vacuum on Ru and Rh, the mean absolute error was 0.10 of a layer (17% of the mean size) in rev-vdW-DF2, 0.14 (23%) in r²SCAN+rVV10, 0.10 (17%) in optB88-vdW and 0.08 (14%) in RPBE. Ours end where one more molecule binds by under 30 kT, partly at assumed temperatures, and Cl's and Br's were 56% and 31% too dense in rev-vdW-DF2, though slow sticking may limit the measured ones. Against 2 measured falls of binding with coverage on Ru, the mean absolute error was 0.18 eV (41% of the mean size) in rev-vdW-DF2, 0.15 (34%) in r²SCAN+rVV10, 0.18 (40%) in optB88-vdW and 0.07 (16%) in RPBE. So rev-vdW-DF2 met our pass mark (20% in the layers, and 0.2 eV and 50% in the falls). No measured case was of a large ligand, or on Mo or a compound.", "For 42 random fragments and faces, a search twice as long from another seed differed by 0.010 eV a copy on average over 216 counts (4% of their mean change with coverage), and 0.24 at worst, where no atom of the slab had moved by over 0.8 Å. Where one had, it was 0.037 eV a copy on average over 69 counts (11% of their mean change with coverage), and 0.23 at worst.", "In 54 random cases with no spin in the narrower cells, VASP's r²SCAN+rVV10 gave the changes in a copy's mean energy with coverage within 0.011 eV of this program's on average (2.4% of their mean size), and 0.05 eV at worst."], "search": "At each count the learned potential PET-MAD began 64 to 96 relaxations, of ordered and random arrangements and of changes to the lowest. Another learned potential also ranked the lowest, with short anneals. DFT relaxed up to 4 of each count, and a lower one may exist.", "reaction": "chd(g) → chd*", "how_to_read": "A further copy's energy is the mean for those added since the row before. Structures have z from the clean slab's highest atom, and leave out H. Distances between copies leave out H.", "clean_face_in_rev-vdW-DF2": {"sides_Å": [[10.57, 0.0], [-2.11, 10.35]], "repeats_of_its_smallest_cell": 6, "work_function_eV": 5.53, "highest_atoms_Å": "Ir 5.99 0.87 -2.24; Ir 5.99 9.50 -2.24; Ir 3.88 2.59 -2.25; Ir 8.11 7.77 -2.24; Ir -0.35 6.05 -2.25; Ir 1.77 4.32 -2.24; Ir 0.00 8.63 -1.35; Ir 2.11 6.90 -1.35; Ir 0.00 0.00 -1.35; Ir 4.23 5.18 -1.35; Ir 6.34 3.45 -1.35; Ir 8.45 1.72 -1.35; Ir 2.45 9.48 -0.72; Ir 4.57 7.75 -0.72; Ir 2.45 0.85 -0.72; Ir 6.68 6.03 -0.72; Ir 8.79 4.30 -0.72; Ir 0.34 2.57 -0.72; Ir 4.87 1.65 0.00; Ir 6.98 -0.08 0.00; Ir 2.76 3.38 0.00; Ir 6.98 8.55 0.00; Ir -1.47 6.83 0.00; Ir 0.64 5.10 0.00"}, "layers": [{"copies": 1, "per_nm²": 0.9, "each_further_copy_eV": {"rev-vdW-DF2": -3.42, "r²SCAN+rVV10": -3.89, "optB88-vdW": -3.31, "RPBE": -2.04, "range": "1.85 eV, 58% of their mean size (0.58 eV without RPBE)", "signs": "agree"}, "in_rev-vdW-DF2": {"copies_by_their_bonds": {"C to 1 Ir (×4)": 1}, "bonds_to_the_slab_Å": {"C–Ir": "2.17 to 2.20"}, "mean_bader_charge_e": -0.03, "work_function_eV": 4.59, "largest_move_of_a_slab_atom_Å": 0.1, "structure_Å": "C 8.14 8.89 1.93; C 9.15 7.83 2.00; C 8.75 6.47 2.19; C 7.31 6.10 2.52; C 6.43 7.29 2.92; C 6.77 8.59 2.24"}}, {"copies": 2, "per_nm²": 1.8, "each_further_copy_eV": {"rev-vdW-DF2": -3.26, "r²SCAN+rVV10": -3.7, "optB88-vdW": -3.2, "RPBE": -1.7, "range": "2.00 eV, 67% of their mean size (0.50 eV without RPBE)", "signs": "agree"}, "mean_of_all_copies_eV": {"rev-vdW-DF2": -3.34, "r²SCAN+rVV10": -3.79, "optB88-vdW": -3.25, "RPBE": -1.87}, "in_rev-vdW-DF2": {"copies_by_their_bonds": {"C to 1 Ir (×4)": 2}, "bonds_to_the_slab_Å": {"C–Ir": "2.15 to 2.19"}, "to_the_nearest_other_copy_Å": "4.11", "mean_bader_charge_e": -0.1, "work_function_eV": 4.07, "largest_move_of_a_slab_atom_Å": 0.1, "structure_Å": "C 2.03 3.47 2.13; C 0.83 4.32 2.11; C 0.96 5.75 2.13; C 2.28 6.40 2.50; C 3.55 5.56 2.25; C 3.33 4.06 2.08; C 6.26 8.65 2.13; C 5.06 9.50 2.11; C 5.19 10.92 2.13; C 6.50 11.58 2.50; C 7.77 10.74 2.25; C 7.56 9.24 2.08"}}, {"copies": 3, "per_nm²": 2.7, "each_further_copy_eV": {"rev-vdW-DF2": -1.77, "r²SCAN+rVV10": -2.25, "optB88-vdW": -1.62, "RPBE": 0.19, "range": "2.44 eV, 167% of their mean size (0.63 eV without RPBE)", "signs": "differ, but only by RPBE's"}, "mean_of_all_copies_eV": {"rev-vdW-DF2": -2.82, "r²SCAN+rVV10": -3.28, "optB88-vdW": -2.71, "RPBE": -1.18}, "in_rev-vdW-DF2": {"copies_by_their_bonds": {"C to 1 Ir (×4)": 3}, "bonds_to_the_slab_Å": {"C–Ir": "2.11 to 2.25"}, "to_the_nearest_other_copy_Å": "2.92", "mean_bader_charge_e": -0.16, "work_function_eV": 3.77, "largest_move_of_a_slab_atom_Å": 0.16, "structure_Å": "C 1.42 5.46 1.96; C 2.74 4.88 1.85; C 2.93 3.54 2.28; C 1.85 2.87 3.10; C 0.46 3.11 2.54; C 0.30 4.54 2.10; C 5.64 1.99 1.97; C 6.96 1.41 1.86; C 7.14 0.06 2.28; C 6.05 -0.61 3.09; C 4.67 -0.35 2.53; C 4.52 1.09 2.10; C 7.75 8.90 1.97; C 9.07 8.33 1.85; C 9.27 6.98 2.28; C 8.18 6.31 3.10; C 6.80 6.54 2.53; C 6.64 7.98 2.10"}}, {"copies": 4, "per_nm²": 3.7, "each_further_copy_eV": {"rev-vdW-DF2": 1.1, "r²SCAN+rVV10": 0.71, "optB88-vdW": 1.36, "RPBE": 4.29, "range": "3.58 eV, 192% of their mean size (0.65 eV without RPBE)", "signs": "agree"}, "mean_of_all_copies_eV": {"rev-vdW-DF2": -1.84, "r²SCAN+rVV10": -2.28, "optB88-vdW": -1.69, "RPBE": 0.18}, "in_rev-vdW-DF2": {"copies_by_their_bonds": {"C to 1 Ir (×4)": 3, "C to 1 Ir (×2); C to 2 Ir (×2); H to 1 Ir": 1}, "bonds_to_the_slab_Å": {"C–Ir": "2.06 to 2.35", "H–Ir": "1.77"}, "to_the_nearest_other_copy_Å": "2.94 to 3.02", "mean_bader_charge_e": -0.26, "work_function_eV": 3.63, "largest_move_of_a_slab_atom_Å": 0.24, "structure_Å": "C 0.13 5.10 2.15; C -1.13 5.81 2.14; C -1.17 7.22 2.32; C 0.05 7.87 2.92; C 1.34 7.36 2.31; C 1.33 5.86 2.06; C 3.66 0.49 1.77; C 2.29 0.90 1.45; C 2.05 2.34 1.84; C 2.66 2.70 3.19; C 4.17 2.57 3.20; C 4.58 1.35 2.41; C 6.42 9.18 2.21; C 5.20 10.00 2.16; C 5.36 11.41 1.92; C 6.64 12.12 2.23; C 7.86 11.27 2.01; C 7.67 9.79 1.95; C 5.61 4.49 0.61; C 4.25 5.06 0.56; C 4.15 6.46 1.11; C 4.74 6.50 2.52; C 6.13 5.86 2.67; C 6.59 5.10 1.44"}}], "denser_layers": "The search stopped once further copies bound over 3.5 eV more weakly than a lone one on PET-MAD. Beyond 3 in the cell further copies are unbound against chd(g) in every method, so those rows are forced packings. A real layer may saturate well before that.", "whether_the_methods_agree_on_further_copies": {"margin_eV": 0.05, "on_each_member's_sign": {"agree": 3, "disagree": 1}, "on_each_pair's_order": {"agree": 6, "disagree": 0}}, "run_times": ["a search for a fragment's layers with the learned potential PET-MAD (128 atoms): 1,400 s on 16 vCPUs (AMD EPYC).", "anneals by molecular dynamics, and relaxations with a learned potential, and not DFT, 4 runs (86 to 128 atoms): 73 to 126 s each on one shared H100.", "relaxations with a learned potential, and not DFT, 4 runs (86 to 128 atoms): 1 to 2 s each on one shared H100.", "rev-vdW-DF2 relaxation of a slab in our DFT code, 16 runs (72 to 128 atoms): 37 to 454 s each on 16 vCPUs (AMD EPYC).", "rev-vdW-DF2 single point on a slab in our DFT code, with a search for lower electronic states, 6 runs (72 to 128 atoms): 43 to 582 s each on 16 vCPUs (AMD EPYC).", "r²SCAN+rVV10 single point on a slab in our DFT code, with a search for lower electronic states, 5 runs (72 to 128 atoms): 285 to 323 s each on 16 vCPUs (AMD EPYC).", "optB88-vdW single point on a slab in our DFT code, with a search for lower electronic states, 5 runs (72 to 128 atoms): 76 to 114 s each on 16 vCPUs (AMD EPYC).", "RPBE single point on a slab in our DFT code, with a search for lower electronic states, 5 runs (72 to 128 atoms): 53 to 78 s each on 16 vCPUs (AMD EPYC)."]}